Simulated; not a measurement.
{"formula": "LaSe3", "space_group": "Cmcm", "property": "optical response and colour of a metal", "method": {"name": "r²SCAN+rVV10", "program": "dft", "known_error": "In our tests on 21 metals, its reflectance near 633 nm missed the measured one by 4 percentage points in the median, but by 19 to 28 in copper, TiN and AuAl₂, and in an earlier test by 38 in VN."}, "notes": ["The spectrum is that of independent particles, without local fields or spin–orbit coupling. The free electrons' damping isn't calculated, but taken as 0.1 eV. The transitions between bands are smeared by 0.1 eV, and their lifetimes, which would smooth peaks and dips, are left out.", "Local fields would change ε most for light polarised perpendicular to its layers. r²SCAN+rVV10 misplaces the f levels of La, so the transitions from or to them are unreliable.", "The lowest plasmon is taken as the first energy at which ε₁ rises through zero with an ε₂ under 2, or under 5 if that zero is sharp. The strongest peak of energy loss can lie far higher. Over 8 eV ε₁ often grazes zero, so the plasmon can be many eV wide, and another zero could have counted. Its energy hasn't been tested against measurement."], "caution": "The crystal's structure or ground state is in some doubt; see the notes after the results.", "structure": {"cell": {"a": 4.017, "b": 25.146, "c": 4.028}, "sites": [["La", "4c", 0, 0.1688, 0.25], ["Se", "4c", 0, 0.2954, 0.25], ["Se", "4c", 0, 0.5699, 0.25], ["Se", "4c", 0, 0.9302, 0.25]], "relaxed_in": "r²SCAN+rVV10", "starting_structure": "a calculated one from the Alexandria database"}, "values": {"unscreened_plasma_energy_of_free_electrons_eV": 6.31, "least_unscreened_plasma_energy_over_polarisations_eV": 0.43, "polarisation_of_plasmon_and_onset": "along c", "lowest_plasmon_eV": 8.44, "interband_onset_eV": null, "reflectance_percent": {"450 nm": 37, "550 nm": 64, "633 nm": 68, "650 nm": 68}, "permittivity_at_633_nm": {"ε1": -5.3, "ε2": 1.8}, "interband_ε2": {"0.5 eV": 31, "0.75 eV": 13, "1 eV": 5.7, "1.25 eV": 3.3, "1.5 eV": 2.2, "2 eV": 1.2, "3 eV": 2.4, "5 eV": 6.9}, "plasmonic_quality_−ε1/ε2_at_633_nm": 3.0, "colour_CIELAB": {"L*": 83, "a*": -4, "b*": 26, "C*": 26}, "sunlight_absorbed_by_an_opaque_piece_percent": 38, "daylight_through_a_10_nm_film_percent": 60, "width_of_hyperbolic_range_eV": 2.28, "absorption_of_a_small_sphere_in_water_um2_per_um3": {"400 to 700 nm": 37, "700 to 1350 nm": 1.3}, "mean_interband_ε2_from_800_to_2500_nm": 8.9}, "ground_state": {"method": "r²SCAN+rVV10", "program": "dft", "energy_above_hull_meV_per_atom": 85, "magnetic_order": "none"}, "notes_on_the_results": {"notes": ["A reflectance is a flat surface's at normal incidence, and the colour is that of its mirror reflection in daylight. They and ε are means over polarisations. The film is free-standing, and the sunlight is AM1.5G. The sphere is far smaller than the wavelength, and a value for a range is a mean over photon energy.", "The crystal is so anisotropic that the film is calculated from the whole tensor of ε, and not from its mean. The film's value is the daylight that passes through flat grains which are much wider than the wavelength, averaged over all their orientations, for unpolarised light that falls face on. A single crystal 10 nm thick would pass 43 to 72%, depending on its orientation. A film whose grains are far smaller than its thickness would pass 57%, by Bruggeman's effective medium. We haven't tested either model of the grains against a measured film, and grains of a size between them can give a value outside both.", "The free electrons' plasma energy is 6.31 eV (7.7 along a, 0.4 along b and 7.7 along c). The plasmon is given for light polarised along c, where the crystal conducts best. That polarisation's ε₁ first rises through zero at 3.11 eV, but with an ε₂ of 2.4 that is too damped to count as a plasmon. With such a loss a zero counts only if its width is under a fifth of its energy, and this one's width is 0.67 eV. The lowest zero that is sharp, or has little loss, is the plasmon at 8.44 eV.", "Up to 8 eV, the mean ε₂ of the transitions between bands has local peaks of 35 at 0.4 eV, 8.4 at 4.7 eV and 9.2 at 5.9 eV. For light polarised along c, the ε₂ of the transitions between bands is already over 1 at 0.3 eV, the lowest energy that is looked at, so no onset is given. A clear window, in which it stays under 1 just above the plasmon, is looked for only where the plasmon lies under 5 eV.", "At 633 nm, by axis, ε is −12 + 2.2i along a, 7.6 + 0.93i along b and −12 + 2.2i along c. Depending on the polarisation, it reflects 91% along a, 22% along b and 91% along c, a contrast of 69 points.", "Between 0.5 and 5 eV, a small sphere of it in water absorbs with its most prominent peak at 2.48 eV, where its cross-section for each volume is 92 μm² per μm³ and ε is −3.6 + 1.9i for the polarisation that absorbs most. The sphere's plasmon needs ε₁ near −3.5 and a small ε₂.", "From 0.3 eV, the lowest energy that is looked at, to 2.58 eV the crystal is hyperbolic: ε₁ is negative for one polarisation and positive for another, and in both larger in size than ε₂. The loss matters least at 1.76 eV, where ε is −16 + 3.0i along a, 7.4 + 1.0i along b and −17 + 2.9i along c. Its upper end is set by the negative ε₁, and just beyond it ε is −2.4 + 2.5i along c.", "The remaining notes are on the crystal's structure and ground state.", "Learned potentials relaxed some other structures of this formula and put them higher, and DFT didn't calculate them, so one may still be lower."]}, "run_times": {"this_property": ["r²SCAN+rVV10 single point with independent-particle optics (8 atoms, 432 k-points, 143 bands, k·p interpolation between the k-points): 2.8 min on 4 vCPUs (AMD EPYC)."]}}